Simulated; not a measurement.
{"formula": "Rb2ThTeO6", "space_group": "Fm-3m", "property": "electric field gradients and quadrupole couplings", "method": {"name": "r²SCAN", "program": "dft", "known_error": "In our tests on 74 crystals, 83 quadrupole couplings of various elements lay typically 10% from the measured ones, and within 25% four times in five, though small ones can be far off."}, "notes": ["The gradients are for atoms at rest. Vzz is the tensor's principal value of largest size. A coupling is the size of eQVzz/h, for the isotope's tabulated quadrupole moment Q (Stone, IAEA, INDC(NDS)-0833, 2021).", "Spin–orbit coupling is left out, which can move the gradients at and beside Th and Te. In our tests it moved some heavy elements' by next to nothing, and Bi's in Bi₂Se₃ by over half.", "The remaining notes are on the crystal's structure and ground state.", "The gap in r²SCAN is typically 20 to 30% too narrow, by our tests."], "structure": {"cell": {"a": 8.504}, "sites": [["Rb", "8c", 0.25, 0.25, 0.25], ["Th", "4a", 0, 0, 0], ["Te", "4b", 0.5, 0.5, 0.5], ["O", "24e", 0.2713, 0, 0]], "relaxed_in": "r²SCAN", "starting_structure": "a calculated one from the Alexandria database"}, "values": {"sites": {"Rb": {"Vzz_1e21_V_per_m2": 0.0}, "Th": {"Vzz_1e21_V_per_m2": 0.0}, "Te": {"Vzz_1e21_V_per_m2": 0.0}, "O": {"Vzz_1e21_V_per_m2": 11.2, "asymmetry": 0.0, "Vzz_axis": "along ⟨100⟩ (towards a neighbouring Te)", "isotope": "17O", "quadrupole_coupling_size_MHz": 6.96, "highest_NQR_line_MHz": 2.09}}}, "ground_state": {"method": "r²SCAN", "program": "dft", "energy_above_hull_meV_per_atom": 0, "magnetic_order": "none"}, "notes_on_the_results": {"notes": ["Among the atoms of O, Vzz lies along 3 different directions.", "By Löwdin's projections, O's p orbital along the axis of Vzz holds 1.47 electrons, and the two across it 1.80 each on average. These counts move charge from anions to cations, so they compare only between sites with like neighbours, and to about 0.03 electron. In our tests such counts followed large changes of a gradient, but not always those of about 10%."]}, "run_times": {"this_property": ["r²SCAN single point with electric field gradients (10 atoms, 6×6×6 k-mesh): 8 s on 4 vCPUs (AMD EPYC).", "r²SCAN single point (10 atoms, 6×6×6 k-mesh): 5 s on 4 vCPUs (AMD EPYC).", "Together these used 52 vCPU-seconds."]}}